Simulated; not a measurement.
{"formula": "TlPbErCl6", "space_group": "P-31c", "property": "refractive index and optical absorption", "method": {"name": "r²SCAN+rVV10 by independent particles, moved to HSE06's gap, without excitons, local fields, phonons or spin–orbit coupling", "program": "our DFT code", "known_error": "We have no test with 4f electrons held in the core, and in our tests on 54 other crystals with direct gaps over 1.2 eV, it missed the refractive index measured below the gap by 3% on average."}, "notes": ["If p, d or f levels of Tl and Pb form a band edge, spin–orbit coupling mixes them, which can shrink the spread between polarisations. The 4f electrons of Er are held in the core, so every transition from or to them is missing, and the real crystal can absorb light below these onsets.", "The onsets share the error of HSE06's gap. In our tests on ten halides of Tl or Pb, HSE06 without spin–orbit coupling missed the measured gap by 0.3 eV on average, either way.", "In our tests on five halides of Tl or Pb, HSE06's gap with the coupling was 0.4 to 1.0 eV narrower than the measured one.", "The remaining notes are on the crystal's structure and ground state.", "Er is calculated as trivalent, with its 4f electrons held in the core, so their moment and levels are left out. Its PAW file is pslibrary's, regenerated with an added f projector that was set by agreement with VASP.", "The gap in r²SCAN+rVV10 is usually too narrow, but the 4f levels that are left out, above all Pr's and Tb's, can really lie inside a wide gap, and make the real one narrower still.", "With spin–orbit coupling a gap in r²SCAN+rVV10 is usually too narrow, so it needn't be nearer the real one than the gap without.", "The ground state's values with spin–orbit coupling are our DFT code's without it, plus the changes that VASP finds in r²SCAN, since our DFT code can't add it with our PAW files that hold 4f electrons in the core."], "caution": "Some of these results are doubtful; see the notes after them.", "structure": {"cell": {"a": 7.254, "c": 12.656}, "sites": [["Tl", "2b", 0, 0, 0], ["Pb", "2c", "1/3", "2/3", 0.25], ["Er", "2d", "2/3", "1/3", 0.25], ["Cl", "12i", 0.0284, 0.3845, 0.6309]], "relaxed_in": "r²SCAN+rVV10", "starting_structure": "a calculated one from the Alexandria database"}, "values": {"refractive_index_at_long_wavelengths": 1.86, "electronic_permittivity": 3.48, "refractive_index_at_589_nm": 1.91, "refractive_index_at_589_nm_by_polarisation": {"across c": 1.93, "along c": 1.88}, "birefringence_at_long_wavelengths": 0.051, "birefringence_at_589_nm": 0.056, "abbe_number": 25, "onset_of_direct_absorption_at_1_per_μm_eV": 5.02, "onset_above_band_gap_eV": 0.04, "onset_of_direct_absorption_at_10_per_μm_eV": 5.48, "direct_absorption_at_589_nm_per_μm": 0, "efficiency_of_an_ideal_solar_cell_0.5_μm_thick_by_direct_absorption_percent": 0.0}, "ground_state": {"method": "r²SCAN+rVV10", "program": "our DFT code", "energy_above_hull_meV_per_atom": 48, "magnetic_order_without_4f_moments": "none"}, "notes_on_the_results": {"notes": ["Every transition is moved up by 0.57 eV, which makes the least direct gap 4.98 eV, as in HSE06. That is also its band gap.", "The transition across r²SCAN+rVV10's least direct gap, at Γ, is allowed: its Kane energy 2|p|²/m is 1.26 eV, as a mean over polarisations (0.00 across c and 3.8 along c).", "Some polarisation reaches 1 per μm at 4.98 eV, and at 5.32 eV all of them do, a spread of 0.34 eV. By axis, it is first reached at 5.32 eV across c and 4.98 eV along c.", "Up to 12 eV, the mean ε₂, smoothed by 0.1 eV, has peaks of 6.0 at 6.0 eV, 6.6 at 7.0 eV, 2.7 at 8.8 eV and 3.2 at 10.7 eV.", "Spin–orbit coupling, which is left out, narrows the least direct gap by an estimated 0.63 eV, and may move the onsets by as much.", "The remaining notes are on the crystal's structure and ground state.", "The ground state's band edges weren't searched for again with spin–orbit coupling, so its gap with that may be too wide."]}, "run_times": {"this_property": ["Our DFT code, HSE06 single point with band energies (18 atoms, 12 k-points, bands at 3 k-points): 3.2 min on 16 vCPUs (Intel Xeon).", "Our DFT code, r²SCAN+rVV10 single point with independent-particle optics (18 atoms, 48 k-points, 190 bands, k·p interpolation between the k-points): 2.7 min on 4 vCPUs (Intel Xeon).", "Our DFT code, r²SCAN+rVV10 single point with independent-particle optics (18 atoms, 48 k-points, 1 k-point for the optics, 58 empty bands): 76 s on 4 vCPUs (Intel Xeon).", "Together these used 67 vCPU-minutes."]}}